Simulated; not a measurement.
{"formula": "LiBeP", "space_group": "P4/nmm", "property": "infrared spectrum", "method": {"name": "r²SCAN, from the harmonic vibrations at Γ and the Born charges", "program": "dft", "known_error": "In our tests of r²SCAN on 200 measured infrared and Raman lines of 41 crystals, half of the frequencies were within 1.6% and nine in ten within 7%, soft ones worst, but no intensity was compared with a measurement."}, "notes": ["By symmetry, the optical modes are 2A1g + B1g + 3Eg, seen in Raman spectra alone; and 2A2u + 2Eu, seen in infrared spectra alone.", "Only a few kinds of bond are examined in naming a mode's motion, so it may also stretch others.", "The lines are at their harmonic, transverse frequencies. Stability away from Γ wasn't calculated. Intensities are areas, averaged over directions and for a mole of the formula as it's written. A relative one has the largest as 100, and is null where symmetry forbids the line. Brackets give the direction of the field that is absorbed. Only the main shares of the kinetic energy are given.", "The remaining notes are on the crystal's structure and ground state.", "The gap in r²SCAN is typically 20 to 30% too narrow, by our tests."], "values": {"infrared_active_lines": 4, "strongest_line_cm-1": 430, "its_intensity_km_per_mol": 1037, "total_intensity_km_per_mol": 1804, "highest_polar_longitudinal_frequency_cm-1": 638, "lines": [{"frequency_cm-1": 206, "symmetry": "Eg", "relative_intensity": null, "raman_active": true, "kinetic_energy": "P 64%, Li 32%"}, {"frequency_cm-1": 228, "symmetry": "Eu (⊥ c)", "relative_intensity": 37, "raman_active": false, "kinetic_energy": "Li 85%"}, {"frequency_cm-1": 281, "symmetry": "Eg", "relative_intensity": null, "raman_active": true, "kinetic_energy": "Li 68%, P 27%"}, {"frequency_cm-1": 322, "symmetry": "A2u (∥ c)", "relative_intensity": 34, "raman_active": false, "kinetic_energy": "Li 82%, P 18%"}, {"frequency_cm-1": 332, "symmetry": "A1g", "relative_intensity": null, "raman_active": true, "kinetic_energy": "P 53%, Li 47%"}, {"frequency_cm-1": 372, "symmetry": "A1g", "relative_intensity": null, "raman_active": true, "kinetic_energy": "Li 53%, P 47%"}, {"frequency_cm-1": 430, "symmetry": "Eu (⊥ c)", "relative_intensity": 100, "raman_active": false, "kinetic_energy": "Be 75%, P 25%", "motion": "stretches Be–P"}, {"frequency_cm-1": 449, "symmetry": "B1g", "relative_intensity": null, "raman_active": true, "kinetic_energy": "Be 100%", "motion": "stretches Be–P"}, {"frequency_cm-1": 481, "symmetry": "Eg", "relative_intensity": null, "raman_active": true, "kinetic_energy": "Be 90%", "motion": "stretches Be–P"}, {"frequency_cm-1": 632, "symmetry": "A2u (∥ c)", "relative_intensity": 3, "raman_active": false, "kinetic_energy": "Be 81%, P 16%", "motion": "stretches Be–P"}]}, "structure": {"origin_choice": 2, "cell": {"a": 3.608, "c": 6.003}, "sites": [["Li", "2c", 0.25, 0.25, 0.3535], ["Be", "2a", 0.75, 0.25, 0], ["P", "2c", 0.25, 0.25, 0.783]], "relaxed_in": "r²SCAN", "starting_structure": "a measured one from the Crystallography Open Database"}, "ground_state": {"method": "r²SCAN", "program": "dft", "energy_above_hull_meV_per_atom": 0, "magnetic_order": "none"}, "notes_on_the_results": {"notes": ["The Born charges, as means over directions and each element's atoms, are 1.25 for Li, 1.19 for Be and −2.45 for P. A line's dipole needn't follow from the mean Born charges, since their principal values run from 0.44 to 1.57 for Be and from −2.77 to −1.80 for P."]}, "run_times": {"this_property": ["r²SCAN DFPT Γ-point phonons, permittivity and Born charges with their ground state (6 atoms, 192 k-points, 600-point k-mesh for the density and further k-points of its own for the field's response): 35 s on 4 vCPUs (AMD EPYC)."]}}